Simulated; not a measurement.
{"formula": "Rb2Na2SeS", "space_group": "P4mm", "property": "band gap under pressure", "method": {"name": "r²SCAN+rVV10, from cells of slightly less and more volume with the shape and atoms relaxed, at 0 K", "program": "dft", "known_error": "In our tests of r²SCAN on nine mostly stiff crystals without moments, the gap's dE/d ln V was on average 1.0 eV from the measured one and its dE/dP 7 meV per GPa, though a soft crystal's error per GPa can be many times that."}, "notes": ["The remaining notes are on the crystal's structure and ground state.", "The gap in r²SCAN+rVV10 is typically 20 to 30% too narrow, by our tests."], "values": {"gap_slope_with_pressure_meV_per_GPa": 147, "gap_slope_with_log_volume_eV": -3.59, "least_direct_gap_slope_with_log_volume_eV": -3.82, "hydrostatic_bulk_modulus_GPa": 24.4}, "structure": {"cell": {"a": 4.747, "c": 7.662}, "sites": [["Rb", "1a", 0, 0, 0], ["Rb", "1b", 0.5, 0.5, 0.2992], ["Na", "2c", 0.5, 0, 0.662], ["Se", "1a", 0, 0, 0.4461], ["S", "1b", 0.5, 0.5, 0.8608]], "relaxed_in": "r²SCAN+rVV10", "starting_structure": "a calculated one from the Open Quantum Materials Database"}, "ground_state": {"method": "r²SCAN+rVV10", "program": "dft", "energy_above_hull_meV_per_atom": 4, "band_gap_eV": 2.73, "magnetic_order": "none"}, "notes_on_the_results": {"notes": ["With 2% less and more volume (steps of 0.02 in ln V), and the shape and atoms relaxed, the pressure changes by +0.51 and −0.47 GPa, which is a bulk modulus of 24.4 GPa. Each 1% of volume changes a by 0.35% and c by 0.31%.", "The r²SCAN+rVV10 gap changes by +73 meV when squeezed and by −71 meV when stretched, so dE/d ln V is −3.59 eV and dE/dP is 146.8 meV per GPa.", "The least direct gap changes by +78 meV when squeezed and by −75 meV when stretched, so its dE/d ln V is −3.82 eV and its dE/dP is 156.2 meV per GPa."]}, "run_times": {"this_property": ["r²SCAN+rVV10 relaxation in a fixed cell, 5 runs (6 atoms, 216 k-points): from 16 s (1 step) to 49 s (3 steps) on 4 vCPUs (Intel Xeon), summing to 2.2 min.", "r²SCAN+rVV10 single point with band energies, 3 runs (6 atoms, 75 k-points, bands at 35 k-points): 17 to 19 s each on 4 vCPUs (Intel Xeon), summing to 54 s.", "Together these used 12 vCPU-minutes."]}}